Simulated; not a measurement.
{"formula": "Sr3SiO5", "space_group": "P4/ncc", "property": "Seebeck coefficient against doping and temperature", "of": {"carriers": "holes"}, "method": {"name": "Boltzmann equation at a constant relaxation time, on HSE06's bands with spin–orbit coupling, as our own script fitted them to its levels and r²SCAN's", "program": "The DFT code and BoltzTraP2 26.3.1", "known_error": "In our only tests with gaps over 1 eV in r²SCAN, on three oxides and TiCoSb, whose gaps reach 2.2 eV, it fell short of all 14 measured coefficients, typically by a third. Our checks add no k-points between the lines that a note describes, so a value can occasionally be off by several times what they show, above all where many bands cross near an edge, as in a supercell."}, "notes": ["Each mass is that of one parabolic band with as many holes and the same conductivity or Seebeck coefficient.", "The values without an axis are for grains of all orientations side by side.", "While one sign of carrier conducts, the coefficient depends on how the relaxation time changes with energy, and not on its length. The second set of values has scattering in proportion to the density of states, which in doped crystals missed measurements by more, nearly always falling short, and sometimes had the wrong sign.", "Doping only moves the Fermi level in the static crystal's bands, which is crude at 10²¹ per cm³. Phonon drag and polarons are left out, and whether the crystal can be so doped or so heated isn't calculated.", "The remaining notes are on the crystal's structure and ground state.", "The gap in r²SCAN is typically 20 to 30% too narrow, by our tests."], "caution": "Some of these results are doubtful; see the notes after them.", "structure": {"origin_choice": 2, "cell": {"a": 6.954, "c": 10.789}, "sites": [["Sr", "4c", 0.25, 0.25, 0.0088], ["Sr", "8f", 0.0615, 0.9385, 0.25], ["Si", "4b", 0.75, 0.25, 0], ["O", "4c", 0.25, 0.25, 0.2797], ["O", "16g", 0.0911, 0.6519, 0.4079]], "relaxed_in": "r²SCAN", "starting_structure": "a measured one from the Crystallography Open Database"}, "values": {"net_doping_per_cm3": [1e+18, 1e+19, 1e+20, 1e+21], "seebeck_coefficient_microvolt_per_K": {"300 K": [776, 578, 381, 192], "600 K": [841, 642, 444, 246], "900 K": [868, 669, 471, 272]}, "seebeck_coefficient_with_scattering_by_density_of_states_microvolt_per_K": {"300 K": [706, 508, 314, 155], "600 K": [825, 627, 430, 241], "900 K": [873, 674, 476, 281]}, "seebeck_coefficient_by_axis_microvolt_per_K": {"a": {"300 K": [774, 576, 379, 188], "600 K": [832, 633, 435, 236], "900 K": [857, 659, 460, 261]}, "c": {"300 K": [795, 597, 402, 234], "600 K": [902, 704, 505, 308], "900 K": [919, 720, 522, 321]}}, "conductivity_over_relaxation_time_1e18_per_ohm_m_s": {"300 K": [0.014, 0.14, 1.3, 13], "600 K": [0.012, 0.12, 1.2, 11], "900 K": [0.011, 0.11, 1.1, 10]}, "conductivity_over_relaxation_time_by_axis_1e18_per_ohm_m_s": {"a": {"300 K": [0.019, 0.19, 1.8, 18], "600 K": [0.015, 0.15, 1.5, 15], "900 K": [0.013, 0.13, 1.3, 13]}, "c": {"300 K": [0.0035, 0.035, 0.35, 3.3], "600 K": [0.0045, 0.045, 0.45, 4.7], "900 K": [0.0053, 0.053, 0.54, 5.5]}}, "fermi_level_below_the_valence_band_top_eV": {"300 K": [-0.16, -0.1, -0.04, 0.03], "600 K": [-0.39, -0.27, -0.15, -0.02], "900 K": [-0.62, -0.44, -0.27, -0.08]}, "conductivity_mass_in_electron_masses": {"300 K": [2.1, 2.1, 2.1, 2.2], "600 K": [2.4, 2.4, 2.4, 2.5], "900 K": [2.7, 2.7, 2.7, 2.7]}, "seebeck_mass_in_electron_masses": {"300 K": [8.9, 8.9, 9.0, 8.9], "600 K": [7.4, 7.4, 7.3, 7.1], "900 K": [6.0, 6.0, 6.0, 5.8]}, "highest_power_factor_over_relaxation_time_1e10_W_per_m_K2_s": {"300 K": 47, "600 K": 69, "900 K": 77}, "doping_at_that_power_factor_per_cm3": {"300 K": 1e+21, "600 K": 1e+21, "900 K": 1e+21}, "seebeck_coefficient_at_that_power_factor_microvolt_per_K": {"300 K": 192, "600 K": 246, "900 K": 272}, "gap_of_these_bands_eV": 5.56}, "ground_state": {"method": "r²SCAN", "program": "dft", "energy_above_hull_meV_per_atom": 6, "magnetic_order": "none"}, "notes_on_the_results": {"notes": ["The bands are r²SCAN's, corrected by a fit to HSE06's own levels at 46 k-points. Near the edges the fit misses a point that is left out of it by about 8 meV, on average.", "The bands have a gap of 5.56 eV, against a gap of 4.65 eV in r²SCAN with spin–orbit coupling.", "Within 0.3 eV of their top, the valence bands have maxima at M (one valley, shared by 2 bands), at Γ (one valley, shared by 2 bands, 0.03 eV lower), at Z (one valley, 0.05 eV lower), at A (one valley, 0.06 eV lower) and further off at other points. Valleys with a barrier of under 15 meV between them count as one. Where two bands cross, the interpolation can make the crossing look like a valley.", "The sums count the calculated bands' states within 1.2 eV of the band edges, with BoltzTraP2's limit on the Fermi function's argument (fd._FD_XMAX) set to 60. For the second set, our script finds the mean squared velocity at each energy in bins of 0.005 meV, on up to eight randomly shifted k-meshes.", "BoltzTraP2 interpolated the bands from 531 k-points that symmetry leaves distinct, and misses further points near the edges by about 2 meV. The crystal's lattice planes lie up to 10.8 Å apart, so each k-point near a band edge was put on a line of 16 across the zone, at right angles to those planes. As a check, the sums were repeated with lines of half as many, and with a Fourier series that is smoother from one line to the next, each time with other random shifts. That changes the given tables of Seebeck coefficients and conductivities by 2% or less, with a coefficient's size taken as at least 86 μV/K and at most 500.", "The highest power factor is sought among the dopings of 10¹⁷ to 10²¹ per cm³ that give the coefficient the carriers' own sign, and leave the Fermi level within 0.5 eV of the gap. At 300, 600 and 900 K it is still rising at one of those limits.", "The remaining notes are on the crystal's structure and ground state.", "Learned potentials relaxed some other structures of this formula and put them higher, and DFT didn't calculate them, so one may still be lower."]}, "run_times": {"this_property": ["r²SCAN+SOC single point with band energies, 14 runs (36 atoms, 36 k-points): from 26 s (bands at 4 k-points) to 5.3 min (bands at 53 k-points) on 16 vCPUs, summing to 29 min.", "Gaussian-process model of a hybrid's correction to the bands, 4 runs: 1 to 2 s each on 4 vCPUs (Intel Xeon), summing to 7 s.", "HSE06+SOC single point with band energies, 7 runs (36 atoms, 8 k-points, bands at 6 k-points, light settings): 2.2 to 3.0 min each on 32 vCPUs (AMD EPYC), summing to 18 min.", "BoltzTraP2, band interpolation and Boltzmann transport, 3 runs (36 atoms, 20 bands): from 21 s to 27 s (both of those: 531 irreducible k-points) on 4 vCPUs (AMD EPYC), summing to 71 s.", "BoltzTraP2, band interpolation and search for valleys (36 atoms, 20 bands, 165 irreducible k-points): 2 s on 4 vCPUs (AMD EPYC).", "Together these used 18 vCPU-hours."]}}